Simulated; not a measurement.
{"formula": "YFe3(BO3)4", "space_group": "R32", "property": "effective masses", "method": {"name": "r²SCAN+U without spin–orbit coupling or phonons, as the bare bands' conductivity masses, averaged over each edge's carriers at 300 K", "program": "The DFT code and BoltzTraP2 26.3.1"}, "notes": ["A carrier's mass is the harmonic mean over directions.", "The distance to the next band is the least at one k-point, among the states within 0.1 eV of the edge.", "The moments are held in their order, which a real crystal may have lost at 300 K. Another order, even of nearly the same energy, can halve or double a heavy mass.", "These masses can depend strongly on the U, and with the same U two codes differed by a quarter in one of our tests. Real carriers in such a crystal may hop as small polarons, which are left out.", "The remaining notes are on the crystal's structure and ground state.", "In our tests on oxides, the gap in r²SCAN with a U missed measured ones by 0.5 eV on average, and was about as often too wide as too narrow.", "r²SCAN+U can choose the wrong magnetic order, or give one to a crystal that really has none."], "caution": "Some of these results are doubtful; see the notes after them.", "structure": {"cell": {"a": 9.555, "c": 7.577}, "sites": [["Y", "3a", 0, 0, 0], ["Fe", "9d", 0.5481, 0, 0], ["B", "3b", 0, 0, 0.5], ["B", "9e", 0.4499, 0, 0.5], ["O", "9e", 0.5933, 0, 0.5], ["O", "9e", 0.8561, 0, 0.5], ["O", "18f", 0.0229, 0.2094, 0.1808]], "relaxed_in": "r²SCAN+U (U = 2.5 eV on Fe)", "starting_structure": "a calculated one from the Materials Project"}, "values": {"electron_mass_mₑ": 29, "electron_masses_by_direction_mₑ": {"in the ab plane": 30, "along c": 27}, "electron_density_of_states_mass_mₑ": 20, "effective_density_of_conduction_states_at_300_K_per_cm3": 2.3e+21, "distance_to_the_next_conduction_band_of_its_spin_eV": 0.0, "hole_mass_mₑ": 3.6, "hole_masses_by_direction_mₑ": {"in the ab plane": 3.2, "along c": 4.7}, "hole_density_of_states_mass_mₑ": 3.6, "effective_density_of_valence_states_at_300_K_per_cm3": 1.7e+20, "distance_to_the_next_valence_band_of_its_spin_eV": 0.14}, "ground_state": {"method": "r²SCAN+U", "program": "dft", "energy_above_hull_meV_per_atom": 17, "magnetic_order": "antiferromagnetic"}, "notes_on_the_results": {"notes": ["The magnetic cell is twice as large as the crystal's primitive cell. That folds the bands, so the next band can be the same one, brought from another wavevector."], "on_the_method": {"known_error": "We have no test on magnets or on bands as narrow as its electrons' and holes', whose masses depend strongly on the functional and the U, and whose real carriers often hop as small polarons."}}, "run_times": {"this_property": ["r²SCAN+U single point with band energies, 5 runs (40 atoms, 108 k-points, spin-polarised): from 35 s (bands at 26 k-points) to 5.0 min (bands at 320 k-points) on 16 vCPUs (AMD EPYC), summing to 14 min.", "BoltzTraP2, band interpolation and Boltzmann transport (40 atoms, 32 bands, 256 irreducible k-points): 7 s on 4 vCPUs (AMD EPYC).", "Together these used 3.6 vCPU-hours."]}}